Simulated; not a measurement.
{"material": "amorphous SiO₂/largely crystalline HfO₂ with an oxide layer of 50% Al and 50% Ra", "family": "dipole layers between amorphous silica and largely crystalline hafnia", "design": {"dopant": "Ra", "codopant": "Al", "share": 50}, "added_cations_1e14_per_cm2": {"Al": 3.63, "Ra": 3.63}, "method": "Learned potentials made this structure. NEP89 quenched the two films, and PET-MAD relaxed them, and then, with every mass set to 25 u, melted the middle of the stack at 5000 K, held it at 3200 K for 4.5 ps, cooled it to 1400 K in 9 ps and then to 100 K, and relaxed it. r²SCAN at 500 eV (PAW, Γ point, dipole correction) then relaxed it for up to 12 steps, towards 0.12 eV/Å. Atoms tagged 0 stayed where the potentials put them, and those tagged 2 moved as one body. The undoped stacks' and crystalline oxides' values were calculated beforehand in the DFT code, with the same PAW files. A threshold shift is the vacuum step of a blank, which is the same stack with a layer of HfO₂, less this stack's.", "check_against_measurements": "This method missed its check: for six elements, differences between mean shifts were 0.32 V off, where 0.25 was allowed and predicting no change gives 0.44. That supports a large change's direction, and not its size. The other quantities are unchecked. Measured with Al alone, in other stacks: +40 mV for each 10¹⁴/cm² (Suarez-Segovia et al., IEEE Electron Device Letters), and +0.12 V for 0.56 nm of its oxide (Zheng et al., IEEE Transactions on Electron Devices, 2022). No measured shift was compared for Ra.", "limits": "There is no silicon channel, gate metal or fixed charge, and the layer was put at the interface by hand. The potentials have no explicit long-range electrostatics. PET-MAD's energies favour large dipoles more than r²SCAN's do, so it probably exaggerates differences between layers. The slab's free faces can set its gap. The melt's height is fixed by an assumed volume for each oxide, which the added thickness mostly repeats.", "note": "This is one small glass. Its step scatters from glass to glass by 0.6 to 1.2 V, depending on the layer, so only the mean of many is a prediction. A state's shares are as the DFT code divides it among the atoms, and another division would give other shares.", "zero_of_the_shifts": "The blank only adds HfO₂ to HfO₂, which should shift nothing, yet its vacuum step lies 0.26 ± 0.05 V from that of the stack with no layer, for an unknown cause. So the zero of these shifts is unsure by about that much, and those from the blank were mostly more negative than the measured ones.", "threshold_shift_of_all_cells_V": {"mean": -0.494, "standard_error": 0.077, "cells": 127, "mean_from_the_stack_with_no_layer": -0.227}, "r2SCAN": {"vacuum_step_hafnia_less_silica_eV": -2.544, "slab_gap_eV": 2.382, "highest_filled_state_shares": {"O": 0.94, "Si": 0.05, "Hf": 0.0, "Ra": 0.01, "Al": 0.0}, "lowest_empty_state_shares": {"O": 0.39, "Si": 0.0, "Hf": 0.61, "Ra": 0.0, "Al": 0.0}, "threshold_shift_V": 1.116, "largest_force_left_eV_per_angstrom": 0.076, "dopants": {"Al": {"effective_coordination_number": 4.32, "oxygen_bond_angstrom": 1.799, "share_of_its_oxygens_on_Si": 0.28, "share_of_its_oxygens_on_Hf": 0.67}, "Ra": {"effective_coordination_number": 5.26, "oxygen_bond_angstrom": 2.788, "share_of_its_oxygens_on_Si": 0.55, "share_of_its_oxygens_on_Hf": 0.4}}, "Si_O_Si_bridges": 44, "oxygens_on_one_Si": 8, "O_O_bonds": 0}, "structure_from_the_learned_potentials": {"cell_angstrom": [10.5, 10.5, 29.0], "elements": "O Si Si Si O O O Si O O O Si Si O Si O Si Si Si O Si O O Si O O O Si Si O O O O O Si O O Si O O Si O O O O Si O O Si O O O O Si O Si O O O Si Si O O Si O O O O O O O O O O O O O O O Hf O O O Hf O O O Hf O O Hf O Hf O O O O Hf O O O Hf O O Hf O O Hf Hf Hf O O O Hf O Hf O O O O O Hf Hf Hf Hf O O O Hf Hf O O Hf O O O Hf Hf Hf O Hf O O O O O Ra O O Ra Ra Al O Al O O O Al O Al Ra O", "tags": "001111000001101110010001101001100011101001111100110101001111100011011110122121111112121212212111211222211221211221212212121221111222122211212221111111111111111111", "positions_angstrom": [[3.377, 3.662, 5.726], [4.443, 4.417, 6.71], [7.045, 6.502, 8.921], [0.992, 3.324, 12.815], [7.072, 7.505, 12.617], [9.902, 3.332, 12.293], [4.053, 10.207, 8.174], [3.452, 9.07, 7.172], [10.32, 10.194, 5.539], [0.429, 7.787, 6.823], [9.6, 4.135, 7.037], [2.057, 6.203, 13.103], [4.753, 0.218, 9.511], [0.727, 4.237, 5.082], [2.891, 2.832, 14.645], [1.745, 2.254, 11.925], [0.213, 7.294, 11.044], [1.226, 7.245, 8.171], [0.24, 4.218, 8.156], [1.27, 3.09, 14.401], [5.361, 7.169, 6.654], [0.87, 9.965, 7.994], [9.397, 2.346, 5.049], [7.906, 8.093, 11.417], [8.038, 4.358, 11.063], [4.699, 8.564, 6.268], [5.759, 4.498, 12.302], [9.644, 3.925, 5.45], [10.428, 0.563, 8.669], [2.074, 10.171, 12.204], [8.984, 0.051, 9.219], [4.219, 6.012, 6.587], [7.773, 5.666, 7.682], [6.551, 6.678, 5.662], [1.142, 0.76, 11.543], [5.912, 3.126, 10.045], [10.186, 3.669, 9.579], [0.819, 9.331, 6.494], [3.76, 3.195, 13.299], [2.749, 7.837, 8.009], [1.814, 3.294, 5.929], [7.998, 7.344, 9.916], [3.118, 1.314, 14.987], [7.896, 1.618, 11.113], [1.686, 6.584, 14.589], [4.137, 4.418, 12.294], [6.019, 4.172, 6.317], [0.948, 5.666, 8.267], [7.668, 0.359, 10.113], [6.349, 0.534, 9.197], [9.992, 1.498, 7.416], [9.56, 8.174, 11.761], [1.41, 1.772, 5.518], [4.34, 3.191, 9.616], [2.364, 9.515, 6.043], [7.235, 5.285, 6.172], [1.493, 7.314, 12.061], [0.784, 0.991, 9.97], [0.635, 7.797, 9.593], [9.595, 4.314, 10.928], [6.48, 4.387, 10.846], [4.112, 3.984, 8.234], [5.928, 7.349, 8.182], [10.37, 1.303, 5.835], [6.123, 5.626, 9.916], [10.248, 0.644, 12.414], [1.483, 3.366, 7.527], [7.469, 9.628, 11.159], [3.912, 1.657, 9.712], [10.173, 5.776, 11.028], [3.63, 4.102, 10.796], [8.346, 4.826, 5.056], [10.339, 1.647, 18.274], [3.411, 5.337, 22.134], [10.41, 0.086, 22.131], [8.625, 1.662, 20.228], [6.91, 7.864, 21.944], [7.192, 4.269, 18.938], [3.681, 6.35, 18.245], [3.383, 7.639, 19.763], [5.854, 1.988, 15.864], [1.894, 1.308, 20.133], [6.284, 9.26, 16.722], [10.411, 3.863, 23.52], [1.969, 8.846, 19.072], [8.659, 2.569, 23.891], [5.149, 1.291, 20.103], [1.66, 1.2, 22.413], [8.155, 1.415, 14.074], [5.16, 7.822, 23.899], [3.411, 3.862, 23.516], [8.801, 10.381, 16.804], [5.162, 1.199, 22.414], [9.868, 7.558, 17.907], [1.59, 6.685, 20.299], [4.435, 3.315, 18.095], [3.409, 2.61, 21.93], [7.793, 1.625, 15.976], [9.757, 4.507, 18.513], [1.664, 5.009, 23.95], [3.41, 0.084, 22.128], [8.66, 6.455, 22.431], [1.66, 2.569, 23.884], [5.995, 4.86, 16.688], [8.15, 8.405, 17.103], [8.661, 10.266, 23.947], [10.411, 5.339, 22.138], [6.863, 7.872, 19.918], [10.41, 9.119, 23.526], [1.365, 0.152, 18.449], [5.228, 6.59, 20.33], [5.16, 2.568, 23.886], [10.403, 2.614, 21.932], [8.133, 5.079, 17.279], [5.161, 5.008, 23.949], [10.483, 7.907, 19.76], [10.402, 7.866, 21.945], [8.658, 7.823, 23.906], [8.225, 6.734, 15.993], [6.909, 2.612, 21.931], [7.646, 9.473, 19.01], [8.66, 1.202, 22.416], [6.744, 2.593, 19.867], [5.163, 6.451, 22.427], [6.912, 3.861, 23.519], [10.178, 9.885, 19.353], [5.023, 8.959, 19.461], [7.145, 1.367, 18.191], [5.574, 10.397, 18.191], [3.411, 9.117, 23.523], [6.912, 5.337, 22.136], [1.662, 10.264, 23.944], [0.005, 3.066, 19.645], [5.159, 10.264, 23.945], [1.658, 7.823, 23.898], [8.662, 5.01, 23.951], [5.319, 5.206, 18.721], [3.477, 2.72, 19.821], [6.911, 9.117, 23.525], [5.064, 3.94, 20.34], [1.661, 6.452, 22.428], [6.911, 0.084, 22.131], [3.408, 7.862, 21.942], [8.69, 7.014, 20.343], [3.463, 3.874, 15.724], [3.67, 5.88, 12.885], [5.545, 7.114, 14.749], [8.471, 3.433, 16.255], [1.481, 4.801, 12.516], [4.739, 0.21, 12.924], [1.44, 5.462, 16.991], [3.142, 10.375, 16.007], [3.687, 0.354, 17.68], [8.854, 1.646, 12.524], [1.835, 3.795, 19.377], [3.831, 9.182, 14.976], [1.453, 10.209, 16.519], [5.021, 3.392, 16.438], [4.594, 9.773, 10.739], [8.832, 0.472, 18.709], [0.541, 9.156, 14.172], [6.919, 6.812, 18.225]]}, "structure_after_r2SCAN": {"cell_angstrom": [10.5, 10.5, 29.0], "elements": "O Si Si Si O O O Si O O O Si Si O Si O Si Si Si O Si O O Si O O O Si Si O O O O O Si O O Si O O Si O O O O Si O O Si O O O O Si O Si O O O Si Si O O Si O O O O O O O O O O O O O O O Hf O O O Hf O O O Hf O O Hf O Hf O O O O Hf O O O Hf O O Hf O O Hf Hf Hf O O O Hf O Hf O O O O O Hf Hf Hf Hf O O O Hf Hf O O Hf O O O Hf Hf Hf O Hf O O O O O Ra O O Ra Ra Al O Al O O O Al O Al Ra O", "tags": "001111000001101110010001101001100011101001111100110101001111100011011110122121111112121212212111211222211221211221212212121221111222122211212221111111111111111111", "positions_angstrom": [[3.377, 3.662, 5.726], [4.443, 4.417, 6.71], [7.089, 6.546, 8.91], [1.118, 3.325, 12.837], [7.219, 7.419, 12.542], [10.013, 3.342, 12.332], [4.053, 10.207, 8.174], [3.452, 9.07, 7.172], [10.32, 10.194, 5.539], [0.429, 7.787, 6.823], [9.6, 4.135, 7.037], [2.19, 6.218, 13.111], [4.815, 0.188, 9.494], [0.727, 4.237, 5.082], [3.082, 2.823, 14.674], [1.837, 2.318, 11.854], [0.316, 7.301, 11.066], [1.226, 7.245, 8.171], [0.24, 4.218, 8.156], [1.455, 3.045, 14.413], [5.361, 7.169, 6.654], [0.87, 9.965, 7.994], [9.397, 2.346, 5.049], [8.028, 8.097, 11.376], [8.135, 4.347, 11.104], [4.699, 8.564, 6.268], [5.873, 4.455, 12.302], [9.644, 3.925, 5.45], [10.428, 0.563, 8.669], [2.244, 10.243, 12.072], [9.015, 0.027, 9.24], [4.219, 6.012, 6.587], [7.773, 5.666, 7.682], [6.551, 6.678, 5.662], [1.262, 0.815, 11.472], [6.023, 3.196, 9.962], [10.224, 3.677, 9.594], [0.819, 9.331, 6.494], [3.882, 3.189, 13.296], [2.749, 7.837, 8.009], [1.814, 3.294, 5.929], [8.089, 7.415, 9.842], [3.335, 1.312, 15.027], [7.972, 1.617, 11.135], [1.856, 6.629, 14.593], [4.253, 4.414, 12.29], [6.019, 4.172, 6.317], [0.948, 5.666, 8.267], [7.712, 0.357, 10.141], [6.412, 0.533, 9.2], [9.992, 1.498, 7.416], [9.666, 8.203, 11.752], [1.41, 1.772, 5.518], [4.432, 3.198, 9.606], [2.364, 9.515, 6.043], [7.235, 5.285, 6.172], [1.616, 7.321, 12.059], [0.823, 1.046, 9.921], [0.683, 7.8, 9.601], [9.69, 4.324, 10.965], [6.587, 4.414, 10.836], [4.112, 3.984, 8.234], [5.928, 7.349, 8.182], [10.37, 1.303, 5.835], [6.231, 5.702, 9.981], [10.397, 0.673, 12.38], [1.483, 3.366, 7.527], [7.537, 9.633, 11.201], [4.036, 1.656, 9.744], [10.262, 5.786, 11.074], [3.738, 4.105, 10.797], [8.346, 4.826, 5.056], [10.662, 1.623, 18.285], [3.763, 5.362, 22.16], [10.762, 0.111, 22.157], [8.962, 1.668, 20.252], [7.262, 7.89, 21.97], [7.52, 4.271, 18.95], [4.018, 6.365, 18.3], [3.72, 7.642, 19.786], [6.129, 1.968, 15.928], [2.23, 1.312, 20.187], [6.565, 9.261, 16.774], [10.763, 3.888, 23.546], [2.282, 8.833, 19.124], [9.011, 2.594, 23.917], [5.493, 1.297, 20.156], [2.013, 1.225, 22.44], [8.347, 1.392, 14.082], [5.512, 7.847, 23.926], [3.763, 3.887, 23.543], [9.086, 10.374, 16.828], [5.514, 1.224, 22.44], [10.146, 7.525, 17.958], [1.934, 6.679, 20.338], [4.793, 3.295, 18.133], [3.761, 2.636, 21.957], [8.068, 1.621, 15.98], [10.077, 4.472, 18.485], [2.016, 5.035, 23.977], [3.762, 0.109, 22.154], [9.013, 6.48, 22.457], [2.012, 2.594, 23.911], [6.277, 4.857, 16.706], [8.426, 8.39, 17.114], [9.013, 10.291, 23.974], [10.763, 5.364, 22.164], [7.19, 7.877, 19.935], [10.762, 9.144, 23.553], [1.692, 0.141, 18.486], [5.573, 6.592, 20.37], [5.513, 2.593, 23.912], [10.755, 2.64, 21.959], [8.424, 5.082, 17.254], [5.513, 5.034, 23.976], [10.817, 7.902, 19.772], [10.754, 7.891, 21.971], [9.01, 7.848, 23.932], [8.484, 6.751, 15.986], [7.261, 2.638, 21.958], [7.952, 9.483, 19.045], [9.012, 1.227, 22.443], [7.079, 2.601, 19.873], [5.515, 6.476, 22.454], [7.264, 3.886, 23.545], [10.488, 9.87, 19.383], [5.346, 8.962, 19.494], [7.465, 1.367, 18.226], [5.875, 10.406, 18.218], [3.763, 9.143, 23.549], [7.265, 5.363, 22.162], [2.014, 10.29, 23.971], [0.338, 3.065, 19.617], [5.512, 10.289, 23.972], [2.01, 7.848, 23.924], [9.014, 5.036, 23.978], [5.644, 5.213, 18.736], [3.812, 2.71, 19.832], [7.263, 9.142, 23.552], [5.386, 3.951, 20.366], [2.013, 6.477, 22.454], [7.264, 0.109, 22.157], [3.76, 7.887, 21.969], [9.024, 7.022, 20.392], [3.701, 3.84, 15.764], [3.794, 5.874, 12.884], [5.774, 7.096, 14.649], [8.729, 3.439, 16.235], [1.577, 4.815, 12.58], [4.887, 0.197, 12.884], [1.771, 5.564, 17.014], [3.406, 10.38, 16.045], [3.974, 0.365, 17.725], [8.991, 1.64, 12.509], [2.172, 3.766, 19.347], [4.017, 9.165, 15.015], [1.732, 10.191, 16.589], [5.286, 3.388, 16.451], [4.713, 9.707, 10.694], [9.151, 0.456, 18.709], [0.878, 9.249, 14.11], [7.253, 6.804, 18.265]]}, "run_times": ["melt and quench of 2 cells with the learned potential PET-MAD, 64 runs (162 atoms): 1,942 to 4,843 s each on 4 vCPUs (AMD EPYC, Intel Xeon).", "r²SCAN relaxation, 128 runs (162 atoms): 213 to 3,487 s each on 16 vCPUs (AMD EPYC, Intel Xeon).", "HSE06 single point, 4 runs (162 atoms): 489 to 642 s each on 16 vCPUs (AMD EPYC)."]}